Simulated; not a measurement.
{"formula": "ScPd8Al2", "space_group": "Immm", "property": "electric field gradients and quadrupole couplings", "method": {"name": "r²SCAN", "program": "our DFT code", "known_error": "In our tests on 74 crystals, 83 quadrupole couplings of various elements lay typically 10% from the measured ones, and within 25% four times in five, though small ones can be far off."}, "notes": ["The gradients are for atoms at rest. Vzz is the tensor's principal value of largest size. A coupling is the size of eQVzz/h, for the isotope's tabulated quadrupole moment Q (Stone, IAEA, INDC(NDS)-0833, 2021). A site's number counts its element's sites in the structure's order."], "caution": "Some of these results are doubtful; see the notes after them.", "structure": {"cell": {"a": 4.039, "b": 6.91, "c": 12.083}, "sites": [["Sc", "2a", 0, 0, 0], ["Pd", "4h", 0, 0.1951, 0.5], ["Pd", "4j", 0.5, 0, 0.1477], ["Pd", "8l", 0, 0.282, 0.1642], ["Al", "4i", 0, 0, 0.31]], "relaxed_in": "r²SCAN", "starting_structure": "a calculated one from the Alexandria database"}, "values": {"sites": {"Sc": {"Vzz_1e21_V_per_m2": -0.88, "asymmetry": 0.48, "isotope": "45Sc", "quadrupole_coupling_size_MHz": 4.69, "highest_NQR_line_MHz": 0.98}, "Pd1": {"Vzz_1e21_V_per_m2": -3.01, "asymmetry": 0.2, "isotope": "105Pd", "quadrupole_coupling_size_MHz": 48.1, "highest_NQR_line_MHz": 14.3}, "Pd2": {"Vzz_1e21_V_per_m2": -6.73, "asymmetry": 0.45, "isotope": "105Pd", "quadrupole_coupling_size_MHz": 107, "highest_NQR_line_MHz": 31.1}, "Pd3": {"Vzz_1e21_V_per_m2": -3.28, "asymmetry": 0.95, "isotope": "105Pd", "quadrupole_coupling_size_MHz": 52.4, "highest_NQR_line_MHz": 14.0}, "Al": {"Vzz_1e21_V_per_m2": 0.88, "asymmetry": 0.63, "Vzz_axis": "along c", "isotope": "27Al", "quadrupole_coupling_size_MHz": 3.11, "highest_NQR_line_MHz": 0.874}}}, "ground_state": {"method": "r²SCAN", "program": "our DFT code", "energy_above_hull_meV_per_atom": 53, "magnetic_order": "none"}, "notes_on_the_results": {"notes": ["By Löwdin's projections, Al's p orbital along the axis of Vzz holds 0.71 electrons, and the two across it 0.73 each on average. These counts move charge from anions to cations, so they compare only between sites with like neighbours, and to about 0.03 electron. In our tests an imbalance of under 0.2 electron followed the gradient poorly.", "The gradient at Pd1, Pd2 and Pd3 is what is left of large parts that cancel. In our repeats of gradients over 0.3 × 10²¹ V/m² that passed our other checks, our DFT code's and VASP's sizes differed by over a quarter at 3 of 36 sites of Pd and 12 of 55 of Pt.", "At Sc, Pd1, Pd2 and Pd3, a coarser mesh of k-points may change the gradient by up to a quarter, or by 0.04 × 10²¹ V/m² where it is small.", "Where the asymmetry is near 1, Vzz's sign and axis say little."]}, "run_times": {"this_property": ["Our DFT code, r²SCAN single point with electric field gradients (11 atoms, 1,152 k-points): 13 s on 16 vCPUs (AMD EPYC).", "Our DFT code, r²SCAN single point with electric field gradients (11 atoms, 480 k-points): 20 s on 4 vCPUs (AMD EPYC).", "Our DFT code, r²SCAN single point (11 atoms, 480 k-points): 29 s on 4 vCPUs (AMD EPYC).", "Together these used 6.7 vCPU-minutes."]}}